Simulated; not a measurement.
{"formula": "Ho2Al", "space_group": "Pnma", "property": "Bader charges", "method": {"name": "r²SCAN, with Bader's analysis of the density", "program": "our DFT code", "known_error": "In our tests on ten compounds of lanthanides with 4f in the core, our DFT code's charge on the lanthanide was 0.03 to 0.08 e higher than VASP's, and no other element's differed by more."}, "notes": ["Sites are numbered by element in the order of the structure's list, and are given only where an element's atoms differ by 0.05 e or more.", "A Bader charge is not an oxidation state: in a salt it's usually smaller, and in an alloy it also counts how the atoms share the space.", "Our own script averages the atoms' charges, and gives any maximum of the density on a bond between two like atoms of a non-metal or metalloid to those atoms.", "Electrons between the atoms, as in an electride, count as an atom's unless the density has a maximum there.", "The remaining notes are on the crystal's structure and ground state.", "Ho is calculated as trivalent, with its 4f electrons held in the core, so their moment and levels are left out. Its PAW file is pslibrary's, regenerated with an added f projector that was set by agreement with VASP."], "caution": "The crystal's structure or ground state is in some doubt; see the notes after the results.", "values": {"mean_charges_e": {"Ho": 1.01, "Al": -2.02}, "charges_of_unlike_sites_e": {"Ho1": 0.95, "Ho2": 1.07}, "mean_basin_volumes_Å3": {"Ho": 21.3, "Al": 34.6}}, "structure": {"cell": {"a": 6.509, "b": 5.059, "c": 9.363}, "sites": [["Ho", "4c", 0.026, 0.25, 0.2098], ["Ho", "4c", 0.1903, 0.25, 0.5732], ["Al", "4c", 0.2108, 0.25, 0.8969]], "relaxed_in": "r²SCAN", "starting_structure": "a calculated one from the Materials Project"}, "ground_state": {"method": "r²SCAN", "program": "our DFT code", "energy_above_hull_meV_per_atom": 0, "magnetic_order_without_4f_moments": "none"}, "notes_on_the_results": {"notes": ["The remaining notes are on the crystal's structure and ground state.", "Learned potentials relaxed some other structures of this formula and put them higher, and DFT didn't calculate them, so one may still be lower."]}, "run_times": {"this_property": ["Our DFT code, r²SCAN single point with Bader charges (12 atoms, 280 k-points): 14 s on 16 vCPUs (AMD EPYC)."]}}